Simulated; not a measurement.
{"formula": "ScAuSn", "space_group": "F-43m", "property": "point defect", "of": {"defect": "B on Sn's site"}, "method": {"name": "r²SCAN supercell at one k-point, searched from several starting structures in PBEsol, corrected for its size, and set against HSE06's band edges", "program": "VASP 6.6.1, with our DFT code for the band edges and the permittivity, and pydefect 0.10.1 for the correction", "known_error": "Twenty-four acceptors' levels were 0.26 eV from measured ones on average, and mostly too deep; formation energies were 0.5 eV off for Schottky and Frenkel pairs, nearly all in halides, and a like calculation of neutral oxygen vacancies was 0.8 eV off."}, "notes": ["Charges from +1 to −1 were calculated, in a supercell of 48 atoms whose images lie 11.2 Å apart. There, at one mean-value k-point, away from Γ, VASP relaxed nine defect structures with PBEsol, and then, with r²SCAN, the best at each charge that the defect held. A relaxation stops, often at its first step in the second functional, once it is predicted to gain under 4 meV more in the first or 8 meV in the second, and that gain is counted. One that runs out of steps may have up to 50 meV left. The size correction (after Kumagai and Oba) uses a static permittivity of 19.9.", "Only the nearest neighbours are listed, so longer bonds may be left out.", "The remaining notes are on the crystal's structure and ground state.", "In an intermetallic compound, boride, carbide or silicide of a transition metal, the gap in r²SCAN can be too wide as well as too narrow.", "With spin–orbit coupling a gap in r²SCAN is usually too narrow, so it needn't be nearer the real one than the gap without."], "structure": {"cell": {"a": 6.464}, "sites": [["Sc", "4a", 0, 0, 0], ["Au", "4c", 0.25, 0.25, 0.25], ["Sn", "4b", 0.5, 0.5, 0.5]], "relaxed_in": "r²SCAN", "starting_structure": "a measured one from the Crystallography Open Database"}, "values": {"host_band_gap_eV": 0.31, "stable_charges": [0, -1], "transition_levels": [{"charges": "0/-1", "above_valence_band_eV": 0.03, "below_conduction_band_eV": 0.28, "kind": "shallow acceptor"}], "formation_energy_with_fermi_level_at_valence_band_top_eV": {"+1": 4.07, "0": 3.53, "-1": 3.56}, "formation_energy_with_fermi_level_in_mid_gap_eV": 3.41, "growth_for_these_energies": {"favours_the_defect": "most", "chemical_potentials_from_elements_at_0_K_eV": {"B": -0.21, "Sn": -0.1}, "in_equilibrium_with": ["solid ScAu₂ from the Materials Project", "solid ScB₂ from the Materials Project"]}}, "ground_state": {"method": "r²SCAN", "program": "our DFT code", "energy_above_hull_meV_per_atom": 0, "magnetic_order": "none"}, "notes_on_the_results": {"notes": ["Aligned by the mean electrostatic potential, HSE06's valence-band top lies 0.01 eV below r²SCAN's, and its conduction-band bottom 0.07 eV above r²SCAN's, whose gap is 0.23 eV with the supercell's settings. These values leave out spin–orbit coupling, which narrows the ground state's gap by 0.14 eV. Unless it is said below, a deep level stays put while those edges move, so its depth changes by that edge's shift.", "The level (0/−1) is shallow: no deeper state of its hole was found by a search that began in PBEsol, and a hydrogen-like model with a calculated band mass of 0.82 free-electron masses binds it by roughly 0.028 eV. No positive state was found to be stable in the gap (though the crossing (+1/−1) lies only 0.25 eV inside the valence band).", "At a charge of −1, it has 4 Au at 2.60 to 2.63 Å and 6 Sc at 3.14 Å, where Sn had 4 Au at 2.80 Å and 6 Sc at 3.23 Å.", "At a charge of +1 it or the atoms near it can rearrange, but the best such structure that was found misses being stable by 0.54 eV where it comes nearest: it has 3 Au at 2.36 to 2.39 Å and 3 Sc at 2.85 to 2.90 Å, where Sn had 4 Au at 2.80 Å and 6 Sc at 3.23 Å (of which 3 Sc are now 3.61 to 3.67 Å away and 1 Au is now 3.47 Å away), and lies 0.6 Å off the site."]}, "run_times": {"this_property": ["Our DFT code, r²SCAN single point (3 atoms, 5×5×5 k-mesh): 7 s on 4 vCPUs (AMD EPYC).", "Our DFT code, HSE06 single point with band energies (3 atoms, 6×6×6 k-mesh, bands at 1 k-point): 11 s on 16 vCPUs (AMD EPYC).", "Our DFT code, r²SCAN single point with band energies (3 atoms, 7×7×7 k-mesh, bands at 4 k-points): 8 s on 4 vCPUs (AMD EPYC).", "Our DFT code, r²SCAN DFPT Γ-point phonons, permittivity and Born charges with their ground state (3 atoms, 7×7×7 k-mesh, further k-points of its own for the field's response): 19 s on 4 vCPUs (AMD EPYC).", "pydefect, finite-size charge corrections, 8 runs: 2 to 3 s each on 4 vCPUs (AMD EPYC), summing to 17 s.", "Its runs, timed or not, include those on the perfect crystal, and any on an element, but not those behind its hull of competing phases."]}}